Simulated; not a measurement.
{"material": "amorphous Nb₂O₅", "defect": "Cl in place of O", "method": "These results are calculated by density functional theory, in the hybrid HSE06 unless a key names another functional. The film is modelled by 6 periodic cells, with no surface, which were chosen from 8 for a low energy and a wide gap. First the learned potential PET-MAD-S 1.6 quenched them from the melt at about 60 K/ps, with springs to keep hot anions from pairing. r²SCAN then aged each by keeping whichever of over 100 local disturbances lowered it, and r²SCAN+rVV10 relaxed it to zero stress. Plain r²SCAN then relaxed its atoms once more. Each site is a random O atom of a cell. The film only relaxes about the defect, and isn't melted or annealed with it, so an impurity that was there during growth may be bonded otherwise. Our plane-wave PAW DFT code relaxed each charge at fixed volume and spin, first in r²SCAN (500 eV) from distorted starts and from the neighbouring charges' structures, and then in HSE06 (450 eV) from the best of those, at Γ. Spin–orbit coupling and zero-point motion are left out. Charged cells have Kumagai and Oba's correction, and vertical levels that of Gake et al., both in our own code, with the film's dielectric constants from perturbation theory in r²SCAN, at Γ in one to three of its cells.", "known_error": "In our tests, mostly on vacancies, H and main-group guests in oxides and nitrides, a site's thermodynamic level in HSE06 moved by 0.05 eV in VASP at the same structures (root mean square), by 0.2 in a cell four times as large, and by 0.2 with 60% more starts, which moved a mean of six sites by 0.1. Most hardly moved, and a few by 1 eV or more. Those starts moved HSE06's vertical levels by 0.4 eV, and formation energies in both HSE06 and r²SCAN by 0.2, apart from two sites in Si₃N₄. Where we compared them, HSE06's gaps of such cells lay from about 1.5 eV under measured ones (SiO₂ and AlN) to about 1 over (Nb₂O₅), so whether a level near an edge is in a real film's gap isn't settled.", "check_against_measurements": "In HSE06, eleven vertical levels in amorphous oxides were 0.9 eV from measured absorption, photoemission and detrapping energies (root mean square), which misses our bar of 0.6, though an absorption also has the attraction that these leave out. The error in a change was 1.2 eV, against 2.1 for predicting none. HSE06's thermodynamic levels in two silicate glasses failed against redox potentials in melts: under 80% of pairs were in order, and changes were worse than predicting none. A melt compensates each charge and these cells don't, and the errors follow the defect's charge, by about 1 eV for each unit.", "warnings": ["Some of these results are doubtful; see the notes after them."], "definitions": "A level is the Fermi level at which two relaxed charges are equal in energy, whatever barrier lies between them. A vertical level keeps the atoms of its first charge, and has no attraction between electron and hole. Each method's edges are its own highest filled and lowest empty levels of the same cell with nothing added. They can be tail states, and they and the film's own traps can lie on the miscoordinated atoms that a fast quench leaves. U is the level at which a charge gains an electron less that at which it loses one. It is given only at sites where every carrier is on or beside the defect, so its mean needn't be the difference of the mean levels. A carrier counts as spread if under about half of it lies in a sphere of 15 atoms' volume. So small a cell can't hold a shallow, hydrogen-like state. A state with no unpaired electron is spin-restricted. Each method has its own state of each charge, which is the lowest that it found, except that one with a spread carrier has to be 0.7 eV lower to count, and one with a carrier trapped elsewhere 0.5 eV. Charges that weren't tried can be lower, as the film itself can trap further carriers. A bond is any contact within 0.45 Å of the covalent radii's sum that no third atom bridges at over 80°. Formation energies have the Fermi level at the method's own valence edge, and exchange atoms with Cl₂ molecules and O₂ molecules. They leave out what the glass itself gained, where undoing the defect shows a gain. An atom's spin or share is that in its Voronoi cell.", "charges_tried": ["+1", "0", "−1"], "site": "3 of 6", "place_angstrom": [5.97, 2.27, 5.8], "bonds_of_the_O_that_was_there_in_r2scan": "Nb at 1.75, Nb at 2.17 Å", "the_host_cells_atoms_by_number_of_bonds_in_r2scan": {"Nb": {"5": 15, "6": 15}, "O": {"1": 1, "2": 58, "3": 16}}, "structure_before_relaxing_made_from_the_r2scan_host": {"lattice_angstrom": [[11.75, 0.633, -0.668], [0.645, 11.845, -0.125], [-0.666, -0.126, 11.288]], "positions_angstrom": {"Nb1": [1.03, 0.92, 2.02], "Nb2": [6.25, 6.37, 5.54], "Nb3": [9.47, 6.59, 7.51], "Nb4": [0.09, 5.66, 10.86], "Nb5": [8.67, 11.7, 2.58], "Nb6": [3.38, 1.25, 7.48], "Nb7": [7.67, 9.99, 5.07], "Nb8": [6.0, 10.78, 8.37], "Nb9": [1.45, 8.86, 9.73], "Nb10": [4.15, 7.57, 7.63], "Nb11": [0.58, 3.43, 3.97], "Nb12": [4.41, 10.89, 3.3], "Nb13": [10.33, 3.9, 0.17], "Nb14": [7.87, 1.0, 9.8], "Nb15": [3.02, 8.23, 1.45], "Nb16": [5.35, 5.57, 0.38], "Nb17": [8.55, 8.78, 1.17], "Nb18": [7.04, 7.08, 9.2], "Nb19": [11.42, 10.81, 0.43], "Nb20": [7.35, 1.25, 6.17], "Nb21": [3.65, 2.7, 1.83], "Nb22": [4.13, 3.24, 5.2], "Nb23": [2.99, 4.23, 8.83], "Nb24": [11.64, 7.61, 2.38], "Nb25": [9.48, 4.25, 5.51], "Nb26": [8.15, 5.89, 2.36], "Nb27": [5.71, 0.15, 0.56], "Nb28": [2.42, 10.56, 6.39], "Nb29": [11.21, 9.23, 5.81], "Nb30": [0.96, 0.78, 9.57], "O31": [3.59, 1.39, 5.61], "O32": [8.13, 5.75, 6.13], "O33": [9.82, 11.8, 10.52], "O34": [11.18, 2.21, 0.68], "O35": [1.4, 8.02, 2.43], "O36": [2.39, 2.18, 9.06], "O37": [2.99, 0.69, 2.69], "O38": [10.12, 4.75, 7.2], "O39": [0.55, 10.19, 6.32], "O40": [8.37, 9.8, 3.23], "O41": [4.38, 6.92, 1.26], "O42": [5.96, 10.76, 4.26], "O43": [0.61, 1.54, 3.81], "O44": [8.98, 5.08, 0.81], "O45": [5.41, 10.92, 1.61], "O46": [3.13, 9.54, 0.25], "O47": [1.53, 0.48, 7.44], "O48": [7.92, 1.45, 7.94], "O49": [4.5, 1.59, 0.55], "O50": [10.93, 4.51, 10.37], "O51": [11.27, 4.06, 4.86], "O52": [7.1, 8.36, 5.47], "O53": [9.52, 9.92, 5.86], "O54": [7.16, 11.25, 6.5], "O55": [5.01, 0.95, 8.31], "O56": [6.58, 4.9, 1.52], "O57": [6.75, 6.25, 3.79], "O58": [10.7, 7.01, 9.0], "O59": [3.63, 3.28, 7.21], "O60": [3.09, 8.11, 9.21], "O61": [2.89, 8.8, 6.75], "O62": [5.62, 6.55, 10.44], "O63": [-0.64, 1.27, 9.3], "O64": [8.01, 10.63, 0.9], "O65": [1.81, 2.95, 2.11], "O66": [8.24, 7.96, 7.9], "O67": [11.47, 8.71, 4.04], "O68": [10.56, 7.38, 6.26], "O69": [1.22, 10.91, 1.94], "O70": [9.6, 7.29, 2.31], "O71": [6.38, 1.14, 10.79], "O72": [8.73, 2.6, 5.62], "O73": [1.8, 1.0, 0.18], "O74": [5.57, 8.88, 8.31], "O75": [5.22, 10.97, 10.11], "O76": [4.25, 11.04, 7.22], "O77": [11.06, 4.28, 2.01], "O78": [1.36, 7.1, 11.11], "O79": [8.55, 2.7, 10.36], "O80": [10.53, 9.32, 1.21], "O81": [6.77, 1.03, 2.1], "O82": [4.68, 2.9, 3.36], "O83": [1.67, 10.66, 9.24], "O84": [4.66, 7.4, 5.75], "O85": [0.39, 8.4, 8.26], "O86": [2.94, 10.87, 4.67], "O87": [5.23, 4.76, 5.5], "O88": [3.89, 9.15, 2.89], "O89": [11.77, 6.78, 0.6], "O90": [7.25, 7.58, 1.66], "O91": [7.82, 8.21, 10.68], "O92": [10.33, 11.96, 1.94], "O93": [0.59, 5.56, 3.88], "O94": [3.26, 5.87, 7.88], "O95": [4.34, 4.32, 10.01], "O96": [5.9, 6.48, 7.7], "O97": [8.22, 5.74, 9.12], "O98": [8.58, 12.06, 4.48], "O99": [3.9, 4.32, 1.0], "O100": [2.45, 3.8, 4.68], "O101": [8.96, 4.92, 3.73], "O102": [1.45, 4.71, 9.76], "O103": [7.69, 11.03, 9.02], "O104": [-0.15, 9.23, 11.01], "Cl105": [5.97, 2.27, 5.8]}}, "gap_in_hse06_ev": 4.45, "gap_in_r2scan_ev": 3.34, "levels": [{"charges": "+1/0", "above_valence_edge_in_hse06_ev": 3.53, "below_conduction_edge_in_hse06_ev": 0.92, "above_valence_edge_in_r2scan_ev": 2.92, "notes_on_hse06": ["Here the spin changes on the atoms beside the Cl, and hardly on the Cl itself."]}, {"charges": "0/−1", "above_valence_edge_in_hse06_ev": 4.31, "below_conduction_edge_in_hse06_ev": 0.13, "above_valence_edge_in_r2scan_ev": 3.37, "notes_on_hse06": ["Here the spin changes on the atoms beside the Cl, and hardly on the Cl itself."]}], "vertical_levels": [{"from_charge": "+1", "to_charge": "0", "above_valence_edge_in_hse06_ev": 4.42, "below_conduction_edge_in_hse06_ev": 0.03}, {"from_charge": "0", "to_charge": "+1", "above_valence_edge_in_hse06_ev": 2.49, "below_conduction_edge_in_hse06_ev": 1.95}, {"from_charge": "−1", "to_charge": "0", "above_valence_edge_in_hse06_ev": 3.05, "below_conduction_edge_in_hse06_ev": 1.4}], "u_by_charge_in_hse06_ev": {"0": 0.78}, "states_in_hse06": [{"charge": "+1", "unpaired_electrons": 0, "lowest_of_the_charges_tried_at_fermi_levels": "below 3.53 eV", "formation_energy_in_hse06_ev": -0.66, "formation_energy_in_r2scan_ev": -0.1, "correction_included_in_hse06_ev": 0.12, "bonds_of_the_added_Cl": "Nb at 2.39, Nb at 2.79 Å", "other_minima": [{"uncorrected_energy_over_this_in_hse06_ev": 0.13, "unpaired_electrons": 0}], "unpaired_electrons_tried_in_either_method": [0], "starts": {"HSE06": 2, "r²SCAN": 9}, "largest_force_ev_per_angstrom": 0.026, "relaxed_positions_of_atoms_that_moved_over_0.15_angstrom": {"Nb8": [5.81, 10.75, 8.54], "Nb20": [7.86, 0.99, 6.41], "Nb27": [5.83, 0.16, 0.65], "O31": [4.22, 1.52, 5.76], "O45": [5.53, 10.94, 1.71], "O48": [8.88, 0.61, 7.78], "O54": [7.22, 11.41, 6.41], "O55": [4.68, 0.91, 8.75], "O59": [3.44, 3.31, 7.18], "O71": [6.55, 1.02, 10.85], "O75": [5.28, 10.79, 10.32], "O79": [8.62, 2.63, 10.21], "O84": [4.61, 7.24, 5.72], "O87": [5.38, 4.6, 5.55], "O98": [8.8, 12.1, 4.52], "O103": [7.55, 11.14, 8.88], "Cl105": [6.71, 2.56, 7.81]}}, {"charge": "0", "unpaired_electrons": 1, "carriers": "on or beside the defect", "lowest_of_the_charges_tried_at_fermi_levels": "above 3.53 eV and below 4.31 eV", "formation_energy_in_hse06_ev": 2.87, "formation_energy_in_r2scan_ev": 2.82, "bonds_of_the_added_Cl": "Nb at 2.42, Nb at 2.80 Å", "atoms_with_most_spin": [{"atom": "Nb20", "spin": 0.76, "from_the_added_atom_angstrom": 2.4, "bonds": "O at 1.78, O at 2.00, O at 2.05, O at 2.15, Cl at 2.42 Å"}], "unpaired_electrons_tried_in_either_method": [1], "starts": {"HSE06": 3, "r²SCAN": 13}, "largest_force_ev_per_angstrom": 0.036, "relaxed_positions_of_atoms_that_moved_over_0.15_angstrom": {"Nb20": [7.85, 1.0, 6.49], "O31": [4.25, 1.53, 5.74], "O48": [8.86, 0.61, 7.89], "O55": [4.83, 0.91, 8.6], "O59": [3.42, 3.31, 7.16], "O61": [3.03, 8.86, 6.7], "O63": [-0.49, 1.39, 9.28], "O84": [4.6, 7.22, 5.73], "O87": [5.4, 4.6, 5.56], "Cl105": [6.83, 2.72, 7.86]}}, {"charge": "−1", "unpaired_electrons": 0, "carriers": "on or beside the defect", "lowest_of_the_charges_tried_at_fermi_levels": "above 4.31 eV", "formation_energy_in_hse06_ev": 7.18, "formation_energy_in_r2scan_ev": 6.2, "correction_included_in_hse06_ev": -0.09, "bonds_of_the_added_Cl": "Nb at 2.41, Nb at 2.55 Å", "other_minima": [{"uncorrected_energy_over_this_in_hse06_ev": -0.21, "unpaired_electrons": 2, "carriers": "some trapped elsewhere in the film"}, {"uncorrected_energy_over_this_in_hse06_ev": 0.31, "unpaired_electrons": 0}], "unpaired_electrons_tried_in_either_method": [0, 2], "starts": {"HSE06": 3, "r²SCAN": 16}, "largest_force_ev_per_angstrom": 0.012, "relaxed_positions_of_atoms_that_moved_over_0.15_angstrom": {"Nb5": [8.73, 11.67, 2.73], "Nb6": [3.54, 1.28, 7.52], "Nb12": [4.5, 10.86, 3.17], "Nb14": [7.88, 0.97, 9.49], "Nb20": [7.95, 0.97, 6.63], "Nb27": [5.93, 0.27, 0.56], "Nb30": [1.12, 0.82, 9.6], "O31": [4.28, 1.54, 5.74], "O36": [2.54, 2.17, 9.11], "O47": [1.7, 0.55, 7.4], "O48": [9.2, 0.6, 7.81], "O55": [4.96, 0.95, 8.56], "O59": [3.45, 3.31, 7.17], "O61": [3.06, 8.87, 6.73], "O63": [-0.39, 1.49, 9.28], "O76": [4.39, 11.09, 7.2], "O79": [8.65, 2.66, 10.26], "O84": [4.6, 7.22, 5.75], "O86": [3.06, 10.98, 4.71], "O87": [5.39, 4.61, 5.56], "Cl105": [7.01, 2.78, 7.91]}}], "notes_on_the_results": {"warnings": ["A later check found that this learned potential's quench tends to leave Nb₂O₅ too open. We haven't tested how that affects the defects."]}}